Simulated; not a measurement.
{"step": "NH3* + O* → NH2* + OH*", "face": "W(110)", "about": "Part of a network of reactions for the thermal atomic layer deposition of W on itself. The slab was cut from the crystal at rev-vdW-DF2's lattice (a = 3.172 Å), and is 6.7 Å thick, with its lowest 50% of atoms held. In rev-vdW-DF2's tests of this slab with Cl, CO and an adatom, a finer k-mesh than the energies' moved an energy of adsorption by up to 0.04 eV (2.1%), a wider cell (where the site was the same) by 0.010 eV (0.5%), and more held layers by 0.02 eV (0.8%), where the percentages are of those energies' mean size.", "method": "Plane-wave PAW DFT in our DFT code. rev-vdW-DF2 made the structures and vibrations, from starts that learned potentials proposed, and r²SCAN+rVV10, optB88-vdW and RPBE are single points on those structures. optB88-vdW is close kin to rev-vdW-DF2, so their agreement shows little, and RPBE has no dispersion, so it binds large fragments too weakly. A star marks what is adsorbed. Each fragment is alone in its cell on a clean face, where a film that grows is crowded and rough. Energies are electronic, with no zero-point energy unless they say so. The slab is W64, with its lowest 32 atoms held, in a cell of 1.14 nm² by 22.5 Å, with a dipole correction. Its k-mesh is 3×3 for structures and 3×3 for energies, which are extrapolated from a Gaussian smearing of 0.2 eV. Each energy had a search for lower electronic states. rev-vdW-DF2's also tested for a magnet, and the other methods have spin only where it found one. Wavenumbers are with the slab held still, so by the reduced mass the stretch of a bond to one of its atoms is too low, by up to about half where that atom is much the lighter. Reactants and products are each at their lowest found, and apart, from runs that aren't among those timed here. Atoms count as bonded within 1.22 times the sum of their covalent radii plus 0.1 Å, and hollows of different stacking aren't told apart.", "search": "The learned potential PET-MAD began 18 scans and 40 guesses with the bonds half made, and refined the lowest, which it also tried at 24 other places. Another learned potential climbed from 32 copies of the lowest tops. DFT tried 4 of the lowest paths, and a lower one may exist. Moves between sites and conformers are taken to be faster than the step. One calculator jumped between all these structures, which is the likely cause of any warning on its trajectory's energy.", "known_errors": ["Against 15 barriers of small molecules on Ru, Rh, Ir and NiAl, derived from measurements (three are those of functionals that match molecular beams, one of them RPBE), the mean absolute error was 0.41 eV (46% of the mean size) in rev-vdW-DF2, 0.50 (55%) in r²SCAN+rVV10, 0.35 (39%) in optB88-vdW and 0.16 (18%) in RPBE. On average rev-vdW-DF2 put the 7 from the gas 0.56 eV (77%) too low, the 5 splittings on the surface 0.29 eV (31%) too low and the 3 recombinations 0.28 eV (22%) too high. In rev-vdW-DF2, 29 differences between them of over 0.2 eV (0.87 on average) were 58% off, and 86% had the right sign. So rev-vdW-DF2 missed our pass mark (0.2 eV and 25%, with differences under 50% off and 85% right in sign). RPBE met it. Trends between faces are barely tested. No measured case had a halogen, a precursor or a large ligand, or was on Mo or a silicide.", "A random 162 steps were searched again on PET-MAD alone, about three times as hard and from another seed. In rev-vdW-DF2 its top was over 0.1 eV lower (about 14% of a typical barrier) in 24, and that much higher in 11. Only 10 of the lower ones were converged saddles that lead to the products, and those were at most 0.5 eV lower.", "As a test of the program alone, VASP made r²SCAN+rVV10 single points on the same structures for 1099 steps of smaller fragments without spin. Its barriers differed from our DFT code's by a mean 0.004 eV (0.6% of their mean size), and by at most 0.03."], "outcome": "The top is a saddle that was converged on DFT's forces, with a negative curvature along its mode. DFT relaxations from its two sides gave the structures before and after it. Those could stop at 0.05 eV/Å, so either may be a shelf and no true minimum.", "top_above_the_reactants_eV": {"rev-vdW-DF2": 0.99, "r²SCAN+rVV10": 1.01, "optB88-vdW": 0.99, "RPBE": 1.09, "range": "0.10 eV, 10% of their mean size (0.02 eV without RPBE)"}, "reaction_energy_eV": {"rev-vdW-DF2": 0.41, "r²SCAN+rVV10": 0.4, "optB88-vdW": 0.43, "RPBE": 0.57, "range": "0.17 eV, 38% of their mean size (0.03 eV without RPBE)", "signs": "agree"}, "rates": {"about": "By transition-state theory, at kT/h over the highest in free energy of the top and the two sides, with no tunnelling, diffusion or count of equivalent paths. Where two fragments meet, a constant is per site, and is to be multiplied by both coverages. The adsorbate's atoms vibrate harmonically on a rigid slab, with imaginary modes and those under 50 cm⁻¹ raised to that, which understates the entropy of what is loosely bound.", "°C": [200, 300, 400], "forward": {"rev-vdW-DF2_zero_point_change_to_the_top_eV": -0.1, "rev-vdW-DF2_prefactor_over_the_top_at_300_°C_per_s": "1.3e+12", "log10_rate_constant_per_s": {"rev-vdW-DF2": [2.6, 4.2, 5.4], "r²SCAN+rVV10": [2.4, 4.1, 5.3], "optB88-vdW": [2.6, 4.3, 5.5], "RPBE": [1.5, 3.4, 4.7], "range": [1.1, 0.9, 0.8], "range_without_RPBE": [0.2, 0.2, 0.2]}}, "backward": {"rev-vdW-DF2_zero_point_change_to_the_top_eV": -0.07, "rev-vdW-DF2_prefactor_over_the_top_at_300_°C_per_s": "1.0e+13", "log10_rate_constant_per_s": {"rev-vdW-DF2": [7.5, 8.5, 9.2], "r²SCAN+rVV10": [7.2, 8.3, 9.0], "optB88-vdW": [7.7, 8.7, 9.4], "RPBE": [8.2, 9.1, 9.7], "range": [1.0, 0.8, 0.7], "range_without_RPBE": [0.5, 0.4, 0.4]}}}, "in_rev-vdW-DF2": {"apart": {"NH3*": "N to 1 W", "O*": "O to 3 W", "NH2*": "N to 2 W", "OH*": "O to 3 W"}, "along_the_path": {"before": {"eV_against_the_top_on_the_structures_mesh": -1.15, "parting_N1–H2_Å": 1.03, "forming_H2–O5_Å": 2.16, "bonded": "N to 1 W; O to 3 W"}, "top": {"eV_against_the_top_on_the_structures_mesh": 0.0, "parting_N1–H2_Å": 1.93, "forming_H2–O5_Å": 1.01, "bonded": "N to 1 W; O to 3 W"}, "after": {"eV_against_the_top_on_the_structures_mesh": -0.09, "parting_N1–H2_Å": 3.05, "forming_H2–O5_Å": 0.97, "bonded": "N to 1 W; O to 3 W"}}, "at_the_top": {"bonds_to_the_slab_Å": {"N1–W(s)": [2.04], "O5–W(s)": [2.15, 2.21, 2.21]}, "own_bonds_Å": {"N1–H3": 1.02, "N1–H4": 1.02, "H2–O5": 1.01}, "bader_charge_e": -1.11, "bader_charges_e": {"N1": -1.19, "H2": 0.6, "H3": 0.36, "H4": 0.36, "O5": -1.25}, "work_function_eV": {"clean": 5.02, "with_it": 4.47}, "d_band_centre_of_the_bonded_atoms_when_clean_eV": 0.0, "largest_move_of_a_slab_atom_Å": 0.24, "wavenumbers_cm-1": "221i 148 222 234 360 446 520 562 590 653 829 1481 2996 3374 3465", "structure_Å": "N1 0.00 0.00 2.24; H2 -1.58 1.11 2.11; H3 0.63 0.58 2.80; H4 -0.33 -0.79 2.80; O5 -2.12 1.50 1.36; W(s) 0.27 -0.19 0.23; W(s) -0.66 2.46 0.01; W(s) -2.54 -0.20 0.01; W(s) -3.51 2.48 0.04"}}, "notes_on_the_results": {"doubts": ["The minimum just before the top, with the reactants side by side, lies 0.14 eV below them apart, so the barrier from there is that much higher."]}, "run_times": ["a search for a fragment's poses with the learned potential PET-MAD (68 atoms): 74 s on 16 vCPUs (Intel Xeon).", "a search for a step's saddles with the learned potential PET-MAD (69 atoms): 369 s on 16 vCPUs (Intel Xeon).", "rev-vdW-DF2 search for a saddle and its ends in our DFT code, with the learned potential PET-MAD choosing the steps, 2 runs (69 atoms): 1,070 to 1,530 s each on 16 vCPUs (AMD EPYC, Intel Xeon).", "rev-vdW-DF2 relaxation of a slab in our DFT code (64 atoms): 78 s on 16 vCPUs (Intel Xeon).", "rev-vdW-DF2 single point on a slab in our DFT code, with a search for lower electronic states, 3 runs (64 to 69 atoms): 35 to 478 s each on 16 vCPUs (AMD EPYC, Intel Xeon).", "r²SCAN+rVV10 single point on a slab in our DFT code, with a search for lower electronic states, 2 runs (64 to 69 atoms): 141 to 196 s each on 16 vCPUs (AMD EPYC, Intel Xeon).", "optB88-vdW single point on a slab in our DFT code, with a search for lower electronic states, 2 runs (64 to 69 atoms): 42 to 75 s each on 16 vCPUs (AMD EPYC).", "RPBE single point on a slab in our DFT code, with a search for lower electronic states, 2 runs (64 to 69 atoms): 36 to 38 s each on 16 vCPUs (AMD EPYC).", "searches for saddles and their ends with a learned potential, and not DFT (69 atoms): 20 s on one shared H100.", "rev-vdW-DF2 force constants of an adsorbate by finite differences in our DFT code (69 atoms): 1,110 s on 16 vCPUs (Intel Xeon)."]}